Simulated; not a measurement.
{"formula": "Fe3Al3Si2", "space_group": "P-1", "property": "band gap", "method": {"name": "HSE06, without phonons or spin–orbit coupling", "program": "dft", "known_error": "In our tests HSE06 closed several narrow gaps, of up to 0.3 eV, and an optical one of 0.75 eV. A zero can also be false where the real crystal has a lower symmetry."}, "notes": ["The remaining notes are on the crystal's structure and ground state.", "r²SCAN puts the magnetic metals Cr, Fe and Co too low in energy beside many of their compounds, so one that has been made can seem unstable, most of all where that element is among its competing phases.", "r²SCAN can give a metal moments that are too large, or that the real one lacks, and can choose the wrong order."], "caution": "Some of these results are doubtful; see the notes after them.", "structure": {"cell": {"a": 4.656, "b": 6.196, "c": 7.367, "alpha": 103.99, "beta": 99.92, "gamma": 97.73}, "sites": [["Fe", "2i", 0.0701, 0.3286, 0.4204], ["Fe", "2i", 0.1384, 0.3382, 0.0468], ["Fe", "2i", 0.2745, 0.9917, 0.2325], ["Al", "2i", 0.2183, 0.9564, 0.891], ["Al", "2i", 0.2813, 0.0531, 0.5704], ["Al", "2i", 0.4572, 0.6165, 0.6712], ["Si", "2i", 0.0465, 0.6459, 0.2747], ["Si", "2i", 0.4138, 0.6735, 0.0653]], "relaxed_in": "r²SCAN", "starting_structure": "a calculated one from the Alexandria database"}, "values": {"band_gap_eV": 0.0}, "ground_state": {"method": "r²SCAN", "program": "dft", "energy_above_hull_meV_per_atom": 95, "band_gap_eV": 0.0, "magnetic_order": "antiferromagnetic"}, "notes_on_the_results": {"notes": ["The moments change markedly in HSE06: one on Fe is 1.53 μB, against 0.05 μB in r²SCAN."]}, "run_times": {"this_property": ["HSE06 single point with band energies (32 atoms, 48 k-points, bands at 9 k-points, spin-polarised): 20 min on 32 vCPUs (AMD EPYC).", "HSE06 single point (32 atoms, 48 k-points, spin-polarised): 20 min on 32 vCPUs (AMD EPYC).", "Together these used 22 vCPU-hours."]}}